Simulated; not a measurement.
{"formula": "Ta3Mn8Al", "space_group": "P3m1", "property": "relaxed structure and formation energy", "method": {"name": "r²SCAN", "program": "dft", "known_error": "On magnetic metals in our tests, it missed measured formation enthalpies by 0.08 eV per atom and volumes by 2% on average. Its competing phases and elements may have used any of our builds. Put on one zero, their energies agreed within 0.13 meV per atom in nine of ten, but about one magnetic run in fifty ended in another state."}, "notes": ["A learned potential took the relaxation's first steps, and DFT finished it. No distortion of lower symmetry was looked for, except any that an order of spins or orbitals brings, so the crystal may be unstable against one.", "The values with spin–orbit coupling rest on a further run, with no atom moved and the spins started along c. All the others leave it out.", "The hull is built from a list of measured and predicted phases of these elements, in the same method. Most of those were relaxed by a learned potential and then loosely by DFT, which in a few left the potential's cell as it was.", "In our tests the cohesive energies of 22 transition metals missed by 0.4 eV per atom on average, and a compound carries its elements' errors in proportion.", "The states at the Fermi level are averaged over about 0.1 eV.", "A label such as Ta1 counts that element's sites, in the structure's order.", "The formation energy is relative to bcc Ta, antiferromagnetic δ-Mn (lower in r²SCAN than its usual form) and fcc Al.", "Our list of phases has no other structure of this formula, so none was compared.", "The relaxed crystal is itself among the listed phases, one from the Materials Project.", "r²SCAN can give a metal moments that are too large, or that the real one lacks, and can choose the wrong order."], "caution": "Some of these results are doubtful; see the notes after them.", "structure": {"cell": {"a": 4.894, "c": 7.92}, "sites": [["Ta", "1a", 0, 0, 0], ["Ta", "1a", 0, 0, 0.3695], ["Ta", "1b", "1/3", "2/3", 0.5085], ["Mn", "1c", "2/3", "1/3", 0.4262], ["Mn", "1c", "2/3", "1/3", 0.9301], ["Mn", "3d", 0.4944, 0.5056, 0.1796], ["Mn", "3d", 0.8374, 0.1626, 0.6822], ["Al", "1b", "1/3", "2/3", 0.8699]], "relaxed_in": "r²SCAN", "before_relaxation": {"source": "a calculated one from the Materials Project", "space_group": "P3m1", "cell": {"a": 4.864, "c": 7.809}, "sites": [["Ta", "1a", 0, 0, 0], ["Ta", "1a", 0, 0, 0.3785], ["Ta", "1b", "1/3", "2/3", 0.5088], ["Mn", "1c", "2/3", "1/3", 0.4351], ["Mn", "1c", "2/3", "1/3", 0.9396], ["Mn", "3d", 0.496, 0.504, 0.1881], ["Mn", "3d", 0.8349, 0.1651, 0.6909], ["Al", "1b", "1/3", "2/3", 0.8778]]}}, "values": {"formation_energy_eV_per_atom": -0.102, "energy_above_hull_meV_per_atom": 27, "cohesive_energy_eV_per_atom": 4.54, "band_gap_eV": 0.0, "states_at_fermi_level_per_eV_per_atom": 0.57, "unenhanced_sommerfeld_coefficient_mJ_per_K2_per_mol_of_atoms": 1.34, "density_g_per_cm3": 10.2, "volume_Å3_per_atom": 13.69, "magnetic_order": "antiferromagnetic", "kind_of_order_is_decided_in_this_method": true, "net_moment_μB_per_formula_unit": 0.0, "formation_energy_with_spin_orbit_eV_per_atom": -0.105, "band_gap_with_spin_orbit_eV": 0.0, "states_at_fermi_level_with_spin_orbit_per_eV_per_atom": 0.58, "dimensions_of_bonding": 3, "is_polar": true, "nearest_neighbours_Å": {"Mn–Mn": 2.36, "Mn–Al": 2.81, "Ta–Mn": 2.81}, "neighbours": {"Ta1": "12 Mn (6 at 2.83, 3 at 2.87 and 3 at 2.88 Å), 1 Ta at 2.93 Å and 3 Al at 3.01 Å", "Ta2": "12 Mn (3 at 2.83, 3 at 2.86 and 6 at 2.87 Å) and 4 Ta (1 at 2.93 and 3 at 3.03 Å)", "Ta3": "12 Mn (6 at 2.81, 3 at 2.90 and 3 at 2.94 Å), 1 Al at 2.86 Å and 3 Ta at 3.03 Å", "Mn1": "6 Mn (3 at 2.44 and 3 at 2.49 Å) and 6 Ta (3 at 2.86 and 3 at 2.90 Å) [icosahedron]", "Mn2": "6 Mn (3 at 2.44 and 3 at 2.46 Å), 3 Al at 2.87 Å and 3 Ta at 2.88 Å [icosahedron]", "Mn3": "6 Mn at 2.36 to 2.53 Å, 1 Al at 2.81 Å and 5 Ta (2 at 2.83, 2 at 2.87 and 1 at 2.94 Å) [icosahedron]", "Mn4": "6 Mn at 2.39 to 2.51 Å, 4 Ta (2 at 2.81, 1 at 2.83 and 1 at 2.87 Å) and 2 Al at 2.86 Å [icosahedron]", "Al": "12 Mn (3 at 2.81, 6 at 2.86 and 3 at 2.87 Å) and 4 Ta (1 at 2.86 and 3 at 3.01 Å)"}, "lowest_mixture_of_other_formulas": [{"formula": "Ta2Mn3Al", "space_group": "P6_3/mmc", "share_of_atoms": 0.5, "formation_energy_eV_per_atom": -0.214, "structure_is_by_analogy": true}, {"formula": "Mn", "share_of_atoms": 0.333}, {"formula": "TaMn", "space_group": "Pm-3m", "share_of_atoms": 0.167, "formation_energy_eV_per_atom": -0.131, "structure_is_by_analogy": true}], "energy_above_that_mixture_meV_per_atom": 27}, "notes_on_the_results": {"notes": ["A non-collinear magnetic order, of which none was calculated, is likely to be lower.", "In its magnetic order, a distortion strains the crystal by up to 1.0% and shifts atoms by up to 0.07 Å, which is averaged out in the structure that is given."]}, "run_times": {"relaxation_and_ground_state": ["r²SCAN single point, 2 runs (12 atoms, spin-polarised): 93 s (288 k-points, light settings) and 3.3 min (75 k-points) on 4 vCPUs (AMD EPYC).", "r²SCAN single point, 2 runs (12 atoms, spin-polarised, light settings): 94 s (320 k-points) and 4.6 min (8×8×8 k-mesh) on 16 vCPUs (AMD EPYC).", "r²SCAN relaxation, 9 runs (spin-polarised): from 30 s (12 atoms, 288 k-points, 7 steps) to 2.4 min (24 atoms, 128 k-points, 8 steps) on 16 vCPUs (AMD EPYC), summing to 11 min.", "r²SCAN single point, 20 runs (12 atoms, light settings): from 17 s (320 k-points) to 6.8 min (320 k-points, spin-polarised) on 4 vCPUs (AMD EPYC), summing to 22 min.", "r²SCAN single point, 52 runs (spin-polarised): from 12 s (12 atoms, 384 k-points, light settings) to 90 s (24 atoms, 192 k-points, light settings) on 16 vCPUs (AMD EPYC), summing to 29 min.", "r²SCAN single point, with its SCF unconverged (12 atoms, 320 k-points, spin-polarised, light settings): 5.9 min on 4 vCPUs (AMD EPYC).", "r²SCAN single point with band energies (24 atoms, 288 k-points, bands at 204 k-points, spin-polarised): 2.7 min on 16 vCPUs (AMD EPYC).", "r²SCAN single point with density of states (24 atoms, 72 k-points, 576-point k-mesh for the density of states, spin-polarised): 75 s on 16 vCPUs (AMD EPYC).", "r²SCAN+SOC single point with density of states (24 atoms, 72 k-points, 576-point k-mesh for the density of states): 3.3 min on 16 vCPUs (AMD EPYC).", "Together these used 16 vCPU-hours."]}}